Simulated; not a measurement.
{"formula": "MnGe2F6", "space_group": "C2/c", "property": "orbital make-up of the electronic states", "method": {"name": "r²SCAN+U+rVV10 (U = 1.7 eV on Mn), with Löwdin's projections of the states", "program": "our DFT code", "known_error": "In our tests on eleven compounds of Cr to Ni, VASP's U, which acts on other orbitals than our DFT code's, gave the d states 1 to 9 points more of the valence edge, in one made the lowest empty state another band's, and moved the d states' centre up by up to 0.4 eV and the anion's p down by up to 0.6 in the five where those were compared, while another choice of orbitals often changes a share by 10 to 60% of itself."}, "notes": ["Our DFT code projects the states on free atoms' orbitals, made orthogonal by Löwdin's method, and our own script averages over energy, so counts and shares are approximate.", "A shell's centre is the mean energy of the middle 80% of its filled states, over all its element's atoms, and its marks are the means around their 10% and 90% points. Its count includes its share of the bonds, so a formally empty shell has one too.", "What a shell has below the lowest energy that is counted, as in the 2s bands of N, O and F, is left out, so its count can be short.", "Energies are from the valence-band top, and states are counted down to −12 eV, or −17 for Ge 4s. A shell may have gaps between its marks, so its centre is a mean and needn't be a level. Weight in a distant band can pull a mark far out, and the centre too.", "The U lowers the filled states of the shell that it acts on and raises the empty ones, so these figures depend on its size.", "The shares of the highest filled and the lowest empty state are means over any states that are degenerate with them. Those within 0.3 eV can differ, since a flatter band nearby can outweigh that state.", "The rest of the states lies in shells that aren't named, such as most elements' outer s, or in no orbital, as between the atoms. Most metals' empty p shells aren't projected on, so their neighbours' counts and shares take in part of that weight.", "The remaining notes are on the crystal's structure and ground state.", "In our tests on five chlorides and bromides, the gap in r²SCAN with a U was up to 1.5 eV too narrow. We have tested no fluoride, whose gap may be several eV too narrow.", "r²SCAN+U+rVV10 can choose the wrong magnetic order, or give one to a crystal that really has none."], "caution": "The crystal's structure or ground state is in some doubt; see the notes after the results.", "values": {"filled_shells": {"Mn 3d": {"electrons_per_atom": 5.1, "centre_eV": -1.88, "lower_mark_eV": -5.0, "upper_mark_eV": -0.5}, "Ge 4s": {"electrons_per_atom": 1.6, "centre_eV": -4.08, "lower_mark_eV": -8.2, "upper_mark_eV": -0.3}, "Ge 4p": {"electrons_per_atom": 1.0, "centre_eV": -3.4, "lower_mark_eV": -5.7, "upper_mark_eV": -0.5}, "F 2p": {"electrons_per_atom": 5.6, "centre_eV": -4.25, "lower_mark_eV": -6.4, "upper_mark_eV": -2.5}}, "shares_within_0.3_eV_of_the_valence_band_top_percent": {"Ge 4s": 32, "F 2p": 29, "Mn 3d": 24, "Ge 4p": 12, "the rest": 2}, "shares_within_0.3_eV_of_the_conduction_band_bottom_percent": {"Ge 4p": 71, "F 2p": 10, "Ge 4s": 2, "Mn 3d": 2, "the rest": 15}, "shares_of_the_highest_filled_state_percent": {"Ge 4s": 50, "F 2p": 30, "Ge 4p": 18, "Mn 3d": 2, "the rest": 1}, "shares_of_the_lowest_empty_state_percent": {"Ge 4p": 72, "F 2p": 10, "Ge 4s": 2, "Mn 3d": 2, "the rest": 15}}, "structure": {"cell": {"a": 10.604, "b": 8.839, "c": 8.256, "beta": 133.3}, "sites": [["Mn", "4e", 0, -0.0613, 0.25], ["Ge", "8f", 0.1833, 0.4144, 0.2997], ["F", "8f", 0.1113, 0.1303, 0.6283], ["F", "8f", 0.1904, 0.1217, 0.3971], ["F", "8f", 0.2673, 0.3886, 0.9139]], "relaxed_in": "r²SCAN+U+rVV10 (U = 1.7 eV on Mn)", "starting_structure": "a calculated one from the Alexandria database"}, "ground_state": {"method": "r²SCAN+U+rVV10", "program": "our DFT code", "energy_above_hull_meV_per_atom": 113, "magnetic_order": "antiferromagnetic"}, "notes_on_the_results": {"notes": ["The remaining notes are on the crystal's structure and ground state.", "The crystal's relaxation moved far from the starting structure.", "Started from a learned potential's guess instead, DFT relaxes the crystal into another form, with space group C2/c and 17.07 Å³ per atom, which is 22 meV per atom lower.", "Another structure of this formula, one built by analogy with a form of MnGe₂O₆, in space group P2_1/c, lies 56 meV per atom below the crystal."]}, "run_times": {"this_property": ["Our DFT code, r²SCAN+U+rVV10 single point with density of states (18 atoms, 5×5×5 k-mesh, 10×10×10 k-mesh for the density of states, spin-polarised): 3.4 min on 16 vCPUs (AMD EPYC)."]}}